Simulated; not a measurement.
{"material": "amorphous Ta₀.₈Ca₀.₂O₂.₂ on GaN", "family": "amorphous insulators on GaN and silicon carbide", "design": {"channel": "GaN", "host": "Ta", "guest": "Ca", "share": 0.2, "nitrogen": 0}, "what": "one periodic stack of amorphous Ta₀.₈Ca₀.₂O₂.₂ and GaN(0001), with two interfaces", "formula": "Ca7Ga120Ta28H18N120O86", "method": "Quenched from the melt with the learned potential PET-MAD, and partly relaxed in r²SCAN with the channel's inner planes held. The barriers use this stack's line-up, HSE06 edges for the channel, and dielectric-dependent PBE0 edges for the vibrating glass. The channel is two mirrored halves, whose backs are capped with hydrogen and face each other across a gap.", "check_against_measurements": {"summary": "Barriers for holes were compared with 18 photoemission values from three groups, mostly of simple oxides on GaN. A change of insulator within one group's values was 0.63 eV off, against 1.03 eV for predicting no change, but among the metal oxides alone it was hardly better than predicting no change. Barriers for electrons failed the same check (1.6 eV off, no better than no change), and oxynitrides, the interface's own dipole and the other properties are unchecked.", "properties": {"barrier for holes": {"bar": "missed, with an error in a change of 0.63 eV, where 0.5 was allowed and predicting no change gives 1.03", "least_change_taken_as_resolved": "0.65 eV"}}, "failed": {"barrier for electrons": "an error in a change of 1.63 eV, against a bar of 0.50 and 1.60 for predicting no change"}}, "known_limit": "Against 12 measured cases on GaN and SiC, ten of this method's conduction edges were within about 0.8 eV, as often high as low. MgO's was about 3 eV too low, and that of an oxide of Al and Ti 1.5 eV too high. So a change in the barrier for electrons between insulators was no better than predicting none.", "caveats": ["By our own rule, a cell is partly crystallised if its cations' strongest Bragg peak is over half a perfect crystal's. Glassy ones have 0.15 to 0.4 of it, and some lie between.", "The hybrid's gaps of these glasses can miss those of real films by about 2 eV either way. Silica's is 9.9 eV against a measured 8.9 (Afanas'ev and Stesmans, 2000), and MgO's barriers on GaN are 2.3 eV for holes and 0.1 for electrons, against a measured 1.2 and 2.8 (Supardan and colleagues, 2019)."], "against_photoemission": "This very pair wasn't compared. In the check's Ta₂O₅ on GaN, the insulator's conduction edge over the channel's valence edge is 0.78 eV above one group's measured value, and the barrier for holes is 0.44 eV above one group's measured value. This design may miss by another amount.", "quench_ps": 13.8, "partly_crystallised": false, "strongest_bragg_peak_of_the_cations": 0.281, "barriers_ev": {"electrons": 1.341, "holes": 1.102}, "r2scan_gap_at_one_k_point_ev": 2.402, "largest_force_left_ev_angstrom": 0.053, "structure_from_learned_potential": {"lattice_angstrom": [[9.567, 5.524, 0.0], [-9.567, 5.524, 0.0], [0.0, 0.0, 48.294]], "sites_fractional": [["Ga", 0.0006, 0.5006, 0.5788], ["Ga", 0.1667, 0.834, 0.5802], ["Ga", 0.9949, 0.9946, 0.5789], ["Ga", 0.165, 0.3307, 0.5812], ["Ga", 0.3328, 0.6647, 0.5807], ["Ga", 0.3357, 0.1651, 0.5804], ["Ga", 0.5038, 0.499, 0.5836], ["Ga", 0.6667, 0.8338, 0.5788], ["Ga", 0.501, 0.9974, 0.5801], ["Ga", 0.6697, 0.3327, 0.5796], ["Ga", 0.8339, 0.6631, 0.5823], ["Ga", 0.8306, 0.167, 0.5861], ["N", 0.1699, 0.6683, 0.567], ["N", 0.3346, 0.9991, 0.5677], ["N", 0.1659, 0.1642, 0.568], ["N", 0.3347, 0.4965, 0.5694], ["N", 0.4983, 0.8301, 0.5665], ["N", 0.5002, 0.3326, 0.568], ["N", 0.6678, 0.6653, 0.5684], ["N", 0.8329, 0.0038, 0.5681], ["N", 0.6674, 0.1644, 0.5679], ["N", 0.8341, 0.5005, 0.5666], ["N", 0.9971, 0.8297, 0.5672], ["N", 0.9991, 0.3306, 0.5686], ["Ga", 0.1675, 0.6671, 0.5269], ["Ga", 0.3337, 0.9999, 0.5271], ["Ga", 0.1668, 0.1666, 0.5273], ["Ga", 0.334, 0.4994, 0.528], ["Ga", 0.4995, 0.8329, 0.5267], ["Ga", 0.5001, 0.3337, 0.5275], ["Ga", 0.6669, 0.6658, 0.5277], ["Ga", 0.8332, 0.0018, 0.5275], ["Ga", 0.6677, 0.1663, 0.5276], ["Ga", 0.8334, 0.5006, 0.5268], ["Ga", 0.9991, 0.8321, 0.527], ["Ga", 0.999, 0.3317, 0.5279], ["N", 0.0, 0.5, 0.5139], ["N", 0.1667, 0.8333, 0.5139], ["N", 0.0, 0.0, 0.5139], ["N", 0.1667, 0.3333, 0.5139], ["N", 0.3333, 0.6667, 0.5139], ["N", 0.3333, 0.1667, 0.5139], ["N", 0.5, 0.5, 0.5139], ["N", 0.6667, 0.8333, 0.5139], ["N", 0.5, 0.0, 0.5139], ["N", 0.6667, 0.3333, 0.5139], ["N", 0.8333, 0.6667, 0.5139], ["N", 0.8333, 0.1667, 0.5139], ["Ga", 0.0, 0.5, 0.4734], ["Ga", 0.1667, 0.8333, 0.4734], ["Ga", 0.0, 0.0, 0.4734], ["Ga", 0.1667, 0.3333, 0.4734], ["Ga", 0.3333, 0.6667, 0.4734], ["Ga", 0.3333, 0.1667, 0.4734], ["Ga", 0.5, 0.5, 0.4734], ["Ga", 0.6667, 0.8333, 0.4734], ["Ga", 0.5, 0.0, 0.4734], ["Ga", 0.6667, 0.3333, 0.4734], ["Ga", 0.8333, 0.6667, 0.4734], ["Ga", 0.8333, 0.1667, 0.4734], ["N", 0.1667, 0.6667, 0.4602], ["N", 0.3333, 1.0, 0.4602], ["N", 0.1667, 0.1667, 0.4602], ["N", 0.3333, 0.5, 0.4602], ["N", 0.5, 0.8333, 0.4602], ["N", 0.5, 0.3333, 0.4602], ["N", 0.6667, 0.6667, 0.4602], ["N", 0.8333, 1.0, 0.4602], ["N", 0.6667, 0.1667, 0.4602], ["N", 0.8333, 0.5, 0.4602], ["N", 0.0, 0.8333, 0.4602], ["N", 1.0, 0.3333, 0.4602], ["Ga", 0.1667, 0.6667, 0.4196], ["Ga", 0.3333, 1.0, 0.4196], ["Ga", 0.1667, 0.1667, 0.4196], ["Ga", 0.3333, 0.5, 0.4196], ["Ga", 0.5, 0.8333, 0.4196], ["Ga", 0.5, 0.3333, 0.4196], ["Ga", 0.6667, 0.6667, 0.4196], ["Ga", 0.8333, 1.0, 0.4196], ["Ga", 0.6667, 0.1667, 0.4196], ["Ga", 0.8333, 0.5, 0.4196], ["Ga", 0.0, 0.8333, 0.4196], ["Ga", 1.0, 0.3333, 0.4196], ["N", 0.0, 0.5, 0.4064], ["N", 0.1667, 0.8333, 0.4064], ["N", 0.0, 0.0, 0.4064], ["N", 0.1667, 0.3333, 0.4064], ["N", 0.3333, 0.6667, 0.4064], ["N", 0.3333, 0.1667, 0.4064], ["N", 0.5, 0.5, 0.4064], ["N", 0.6667, 0.8333, 0.4064], ["N", 0.5, 0.0, 0.4064], ["N", 0.6667, 0.3333, 0.4064], ["N", 0.8333, 0.6667, 0.4064], ["N", 0.8333, 0.1667, 0.4064], ["Ga", 0.0, 0.5, 0.3659], ["Ga", 0.1667, 0.8333, 0.3659], ["Ga", 0.0, 0.0, 0.3659], ["Ga", 0.1667, 0.3333, 0.3659], ["Ga", 0.3333, 0.6667, 0.3659], ["Ga", 0.3333, 0.1667, 0.3659], ["Ga", 0.5, 0.5, 0.3659], ["Ga", 0.6667, 0.8333, 0.3659], ["Ga", 0.5, 0.0, 0.3659], ["Ga", 0.6667, 0.3333, 0.3659], ["Ga", 0.8333, 0.6667, 0.3659], ["Ga", 0.8333, 0.1667, 0.3659], ["N", 0.1667, 0.6667, 0.3526], ["N", 0.3333, 1.0, 0.3526], ["N", 0.1667, 0.1667, 0.3526], ["N", 0.3333, 0.5, 0.3526], ["N", 0.5, 0.8333, 0.3526], ["N", 0.5, 0.3333, 0.3526], ["N", 0.6667, 0.6667, 0.3526], ["N", 0.8333, 1.0, 0.3526], ["N", 0.6667, 0.1667, 0.3526], ["N", 0.8333, 0.5, 0.3526], ["N", 0.0, 0.8333, 0.3526], ["N", 1.0, 0.3333, 0.3526], ["H", 0.3333, 1.0, 0.3315], ["H", 0.1667, 0.1667, 0.3315], ["H", 0.3333, 0.5, 0.3315], ["H", 0.5, 0.8333, 0.3315], ["H", 0.6667, 0.6667, 0.3315], ["H", 0.6667, 0.1667, 0.3315], ["H", 0.8333, 0.5, 0.3315], ["H", 0.0, 0.8333, 0.3315], ["H", 1.0, 0.3333, 0.3315], ["Ga", 0.9983, 0.5052, 0.0012], ["Ga", 0.1703, 0.8376, 0.0016], ["Ga", 0.9959, 0.0027, 0.998], ["Ga", 0.1654, 0.335, 0.0018], ["Ga", 0.3291, 0.6652, 0.9975], ["Ga", 0.3319, 0.1632, 0.9998], ["Ga", 0.4973, 0.5002, 0.0011], ["Ga", 0.6651, 0.8342, 0.999], ["Ga", 0.5006, 0.0051, 0.9984], ["Ga", 0.6641, 0.3359, 0.0006], ["Ga", 0.8353, 0.6735, 0.0012], ["Ga", 0.833, 0.1768, 0.0018], ["N", 0.1694, 0.6697, 0.0137], ["N", 0.3365, 0.0024, 0.0139], ["N", 0.1654, 0.1656, 0.0124], ["N", 0.3323, 0.5032, 0.0132], ["N", 0.4971, 0.8341, 0.0108], ["N", 0.4956, 0.3322, 0.0137], ["N", 0.6647, 0.6684, 0.013], ["N", 0.8304, 0.0047, 0.0125], ["N", 0.6624, 0.1686, 0.0142], ["N", 0.8287, 0.5024, 0.0137], ["N", 0.0035, 0.8418, 0.0139], ["N", 0.0013, 0.3401, 0.0143], ["Ga", 0.1679, 0.6672, 0.0537], ["Ga", 0.3344, 0.0006, 0.0539], ["Ga", 0.1664, 0.1655, 0.0533], ["Ga", 0.3333, 0.5012, 0.0537], ["Ga", 0.4992, 0.8334, 0.0525], ["Ga", 0.4993, 0.3327, 0.0538], ["Ga", 0.6665, 0.6671, 0.0537], ["Ga", 0.8333, 0.0004, 0.0533], ["Ga", 0.6653, 0.1664, 0.054], ["Ga", 0.8325, 0.5, 0.0539], ["Ga", 0.001, 0.8352, 0.0538], ["Ga", 0.0002, 0.3344, 0.0543], ["N", 0.0, 0.5, 0.067], ["N", 0.1667, 0.8333, 0.067], ["N", 0.0, 0.0, 0.067], ["N", 0.1667, 0.3333, 0.067], ["N", 0.3333, 0.6667, 0.067], ["N", 0.3333, 0.1667, 0.067], ["N", 0.5, 0.5, 0.067], ["N", 0.6667, 0.8333, 0.067], ["N", 0.5, 0.0, 0.067], ["N", 0.6667, 0.3333, 0.067], ["N", 0.8333, 0.6667, 0.067], ["N", 0.8333, 0.1667, 0.067], ["Ga", 0.0, 0.5, 0.1076], ["Ga", 0.1667, 0.8333, 0.1076], ["Ga", 0.0, 0.0, 0.1076], ["Ga", 0.1667, 0.3333, 0.1076], ["Ga", 0.3333, 0.6667, 0.1076], ["Ga", 0.3333, 0.1667, 0.1076], ["Ga", 0.5, 0.5, 0.1076], ["Ga", 0.6667, 0.8333, 0.1076], ["Ga", 0.5, 0.0, 0.1076], ["Ga", 0.6667, 0.3333, 0.1076], ["Ga", 0.8333, 0.6667, 0.1076], ["Ga", 0.8333, 0.1667, 0.1076], ["N", 0.1667, 0.6667, 0.1208], ["N", 0.3333, 1.0, 0.1208], ["N", 0.1667, 0.1667, 0.1208], ["N", 0.3333, 0.5, 0.1208], ["N", 0.5, 0.8333, 0.1208], ["N", 0.5, 0.3333, 0.1208], ["N", 0.6667, 0.6667, 0.1208], ["N", 0.8333, 1.0, 0.1208], ["N", 0.6667, 0.1667, 0.1208], ["N", 0.8333, 0.5, 0.1208], ["N", 0.0, 0.8333, 0.1208], ["N", 1.0, 0.3333, 0.1208], ["Ga", 0.1667, 0.6667, 0.1613], ["Ga", 0.3333, 1.0, 0.1613], ["Ga", 0.1667, 0.1667, 0.1613], ["Ga", 0.3333, 0.5, 0.1613], ["Ga", 0.5, 0.8333, 0.1613], ["Ga", 0.5, 0.3333, 0.1613], ["Ga", 0.6667, 0.6667, 0.1613], ["Ga", 0.8333, 1.0, 0.1613], ["Ga", 0.6667, 0.1667, 0.1613], ["Ga", 0.8333, 0.5, 0.1613], ["Ga", 0.0, 0.8333, 0.1613], ["Ga", 1.0, 0.3333, 0.1613], ["N", 0.0, 0.5, 0.1746], ["N", 0.1667, 0.8333, 0.1746], ["N", 0.0, 0.0, 0.1746], ["N", 0.1667, 0.3333, 0.1746], ["N", 0.3333, 0.6667, 0.1746], ["N", 0.3333, 0.1667, 0.1746], ["N", 0.5, 0.5, 0.1746], ["N", 0.6667, 0.8333, 0.1746], ["N", 0.5, 0.0, 0.1746], ["N", 0.6667, 0.3333, 0.1746], ["N", 0.8333, 0.6667, 0.1746], ["N", 0.8333, 0.1667, 0.1746], ["Ga", 0.0, 0.5, 0.2151], ["Ga", 0.1667, 0.8333, 0.2151], ["Ga", 0.0, 0.0, 0.2151], ["Ga", 0.1667, 0.3333, 0.2151], ["Ga", 0.3333, 0.6667, 0.2151], ["Ga", 0.3333, 0.1667, 0.2151], ["Ga", 0.5, 0.5, 0.2151], ["Ga", 0.6667, 0.8333, 0.2151], ["Ga", 0.5, 0.0, 0.2151], ["Ga", 0.6667, 0.3333, 0.2151], ["Ga", 0.8333, 0.6667, 0.2151], ["Ga", 0.8333, 0.1667, 0.2151], ["N", 0.1667, 0.6667, 0.2284], ["N", 0.3333, 1.0, 0.2284], ["N", 0.1667, 0.1667, 0.2284], ["N", 0.3333, 0.5, 0.2284], ["N", 0.5, 0.8333, 0.2284], ["N", 0.5, 0.3333, 0.2284], ["N", 0.6667, 0.6667, 0.2284], ["N", 0.8333, 1.0, 0.2284], ["N", 0.6667, 0.1667, 0.2284], ["N", 0.8333, 0.5, 0.2284], ["N", 0.0, 0.8333, 0.2284], ["N", 1.0, 0.3333, 0.2284], ["H", 0.3333, 1.0, 0.2495], ["H", 0.1667, 0.1667, 0.2495], ["H", 0.3333, 0.5, 0.2495], ["H", 0.5, 0.8333, 0.2495], ["H", 0.6667, 0.6667, 0.2495], ["H", 0.6667, 0.1667, 0.2495], ["H", 0.8333, 0.5, 0.2495], ["H", 0.0, 0.8333, 0.2495], ["H", 1.0, 0.3333, 0.2495], ["Ta", 0.6563, 0.46, 0.6433], ["O", 0.0362, 0.6993, 0.7739], ["O", 0.5123, 0.0399, 0.9599], ["O", 0.5113, 0.1764, 0.9184], ["Ta", 0.503, 0.8221, 0.6371], ["O", 0.0995, 0.0241, 0.8078], ["O", 0.2186, 0.9119, 0.8396], ["O", 0.8195, 0.2392, 0.9667], ["O", 0.0122, 0.4524, 0.8658], ["O", 0.2708, 0.6837, 0.8694], ["O", 0.725, 0.0532, 0.9272], ["Ca", 0.2343, 0.8369, 0.6944], ["O", 0.7831, 0.9401, 0.8444], ["O", 0.1134, 0.8678, 0.9187], ["Ta", 0.8694, 0.2783, 0.7858], ["O", 0.5595, 0.6322, 0.8546], ["Ca", 0.805, 0.807, 0.6478], ["O", 0.9869, 0.1486, 0.7269], ["Ta", 0.0355, 0.6723, 0.6401], ["O", 0.9845, 0.1348, 0.9111], ["O", 0.1448, 0.8276, 0.6178], ["O", 0.7536, 0.1374, 0.6937], ["O", 0.0874, 0.6052, 0.9157], ["Ca", 0.8015, 0.7163, 0.8563], ["O", 0.6329, 0.8756, 0.7278], ["Ta", 0.6834, 0.1902, 0.9396], ["O", 0.5592, 0.3109, 0.6651], ["O", 0.1275, 0.1087, 0.6712], ["O", 0.8577, 0.607, 0.9168], ["O", 0.3519, 0.8462, 0.9216], ["Ta", 0.1429, 0.8894, 0.8749], ["O", 0.5063, 0.9366, 0.6706], ["Ta", 0.1022, 0.186, 0.813], ["O", 0.1891, 0.0233, 0.7177], ["O", 0.3428, 0.1474, 0.9606], ["Ta", 0.661, 0.9332, 0.6928], ["O", 0.9707, 0.0228, 0.96], ["O", 0.1706, 0.6744, 0.6619], ["O", 0.7915, 0.5764, 0.7351], ["Ta", 0.1541, 0.1411, 0.6341], ["O", 0.66, 0.8417, 0.6171], ["O", 0.0014, 0.6942, 0.8718], ["O", 0.3957, 0.9549, 0.7274], ["Ta", 0.4494, 0.464, 0.831], ["O", 0.3063, 0.0325, 0.893], ["O", 0.8117, 0.4155, 0.7797], ["Ta", 0.92, 0.5124, 0.8917], ["O", 0.6374, 0.3311, 0.9617], ["O", 0.2445, 0.9534, 0.7782], ["O", 0.019, 0.526, 0.6163], ["Ta", 0.8589, 0.5895, 0.6948], ["O", 0.9982, 0.5618, 0.9659], ["Ca", 0.6208, 0.4299, 0.7657], ["O", 0.1879, 0.443, 0.9109], ["O", 0.5725, 0.9132, 0.8795], ["Ta", 0.1458, 0.28, 0.928], ["O", 0.6822, 0.3436, 0.6172], ["Ta", 0.0109, 0.0168, 0.7084], ["O", 0.7519, 0.4601, 0.8663], ["Ta", 0.9479, 0.5563, 0.7497], ["O", 0.5747, 0.5171, 0.8039], ["O", 0.4702, 0.3377, 0.8554], ["O", 0.8275, 0.1836, 0.6234], ["O", 0.8125, 0.1495, 0.8712], ["Ta", 0.3199, 0.9888, 0.9319], ["O", 0.925, 0.7615, 0.8176], ["Ta", 0.6518, 0.038, 0.8465], ["O", 0.8389, 0.6516, 0.621], ["O", 0.9654, 0.1568, 0.7865], ["O", 0.7733, 0.328, 0.9089], ["O", 0.5131, 0.8623, 0.8305], ["Ta", 0.5879, 0.3063, 0.8796], ["O", 0.7102, 0.5974, 0.6764], ["Ta", 0.9065, 0.0482, 0.8725], ["O", 0.3553, 0.6743, 0.6192], ["O", 0.6795, 0.8314, 0.9608], ["O", 0.1369, 0.6756, 0.8186], ["O", 0.4452, 0.6669, 0.9029], ["O", 0.8632, 0.4922, 0.6614], ["O", 0.7856, 0.1701, 0.7542], ["O", 0.5701, 0.4249, 0.9082], ["Ta", 0.145, 0.5388, 0.8371], ["O", 0.0063, 0.4137, 0.7512], ["Ca", 0.0041, 0.3624, 0.6457], ["O", 0.3003, 0.2647, 0.9205], ["Ca", 0.8083, 0.9712, 0.7592], ["O", 0.9957, 0.9914, 0.6183], ["O", 0.4537, 0.23, 0.7525], ["Ta", 0.8128, 0.9498, 0.9358], ["O", 0.3261, 0.5506, 0.8337], ["O", 0.9849, 0.7621, 0.6732], ["O", 0.5046, 0.9772, 0.6182], ["O", 0.0379, 0.3536, 0.6907], ["Ca", 0.6338, 0.1641, 0.6487], ["Ta", 0.3246, 0.0483, 0.7453], ["O", 0.9155, 0.8809, 0.7333], ["O", 0.1901, 0.8542, 0.9633], ["Ta", 0.4813, 0.3344, 0.9408], ["Ta", 0.9053, 0.2809, 0.7168], ["O", 0.7414, 0.1579, 0.813], ["O", 0.0444, 0.3871, 0.8115], ["O", 0.4789, 0.4664, 0.9634], ["O", 0.0427, 0.6622, 0.7171], ["O", 0.5352, 0.4951, 0.6213], ["O", 0.5758, 0.1518, 0.8594], ["O", 0.1418, 0.3204, 0.9643], ["O", 0.877, 0.7304, 0.9649], ["O", 0.2909, 0.3237, 0.8093], ["O", 0.0609, 0.1913, 0.8505], ["O", 0.8361, 0.4077, 0.7127], ["Ta", 0.2891, 0.647, 0.9213], ["Ta", 0.0006, 0.7008, 0.9437], ["O", 0.3129, 0.1514, 0.619], ["O", 0.8461, 0.9551, 0.6839], ["O", 0.1535, 0.3023, 0.621], ["O", 0.5906, 0.7716, 0.6672], ["Ta", 0.4621, 0.7375, 0.8635], ["Ta", 0.1037, 0.833, 0.8061], ["O", 0.3141, 0.6399, 0.959], ["O", 0.8098, 0.8776, 0.9004], ["O", 0.0227, 0.9532, 0.8685]]}, "structure_after_r2scan": {"lattice_angstrom": [[9.567, 5.524, 0.0], [-9.567, 5.524, 0.0], [0.0, 0.0, 48.294]], "sites_fractional": [["Ga", 0.0015, 0.5003, 0.5789], ["Ga", 0.1672, 0.8329, 0.58], ["Ga", 0.9955, 0.9938, 0.5789], ["Ga", 0.166, 0.3298, 0.5813], ["Ga", 0.3339, 0.6638, 0.5805], ["Ga", 0.3364, 0.164, 0.5801], ["Ga", 0.5051, 0.4979, 0.5836], ["Ga", 0.6673, 0.833, 0.5789], ["Ga", 0.5019, 0.9962, 0.5802], ["Ga", 0.6706, 0.3319, 0.5798], ["Ga", 0.8349, 0.662, 0.5824], ["Ga", 0.8319, 0.1667, 0.5859], ["N", 0.1708, 0.6677, 0.567], ["N", 0.3355, 0.998, 0.5676], ["N", 0.1666, 0.1634, 0.5678], ["N", 0.3359, 0.4955, 0.5694], ["N", 0.4992, 0.8294, 0.5665], ["N", 0.5012, 0.3318, 0.568], ["N", 0.6689, 0.6645, 0.5685], ["N", 0.8335, 0.0029, 0.568], ["N", 0.668, 0.1637, 0.568], ["N", 0.8349, 0.4997, 0.5667], ["N", 0.9979, 0.829, 0.5672], ["N", 0.0006, 0.3307, 0.5686], ["Ga", 0.1676, 0.6671, 0.5269], ["Ga", 0.3339, 0.9997, 0.5272], ["Ga", 0.1668, 0.1666, 0.5272], ["Ga", 0.3341, 0.4992, 0.528], ["Ga", 0.4996, 0.8329, 0.5267], ["Ga", 0.5004, 0.3337, 0.5275], ["Ga", 0.6671, 0.6658, 0.5278], ["Ga", 0.8332, 0.0017, 0.5275], ["Ga", 0.6677, 0.1663, 0.5277], ["Ga", 0.8335, 0.5006, 0.5269], ["Ga", 0.999, 0.8319, 0.5271], ["Ga", 0.9993, 0.3318, 0.5279], ["N", 0.0, 0.5, 0.5139], ["N", 0.1667, 0.8333, 0.5139], ["N", 0.0, 0.0, 0.5139], ["N", 0.1667, 0.3333, 0.5139], ["N", 0.3333, 0.6667, 0.5139], ["N", 0.3333, 0.1667, 0.5139], ["N", 0.5, 0.5, 0.5139], ["N", 0.6667, 0.8333, 0.5139], ["N", 0.5, 0.0, 0.5139], ["N", 0.6667, 0.3333, 0.5139], ["N", 0.8333, 0.6667, 0.5139], ["N", 0.8333, 0.1667, 0.5139], ["Ga", 0.0, 0.5, 0.4734], ["Ga", 0.1667, 0.8333, 0.4734], ["Ga", 0.0, 0.0, 0.4734], ["Ga", 0.1667, 0.3333, 0.4734], ["Ga", 0.3333, 0.6667, 0.4734], ["Ga", 0.3333, 0.1667, 0.4734], ["Ga", 0.5, 0.5, 0.4734], ["Ga", 0.6667, 0.8333, 0.4734], ["Ga", 0.5, 0.0, 0.4734], ["Ga", 0.6667, 0.3333, 0.4734], ["Ga", 0.8333, 0.6667, 0.4734], ["Ga", 0.8333, 0.1667, 0.4734], ["N", 0.1667, 0.6667, 0.4602], ["N", 0.3333, 1.0, 0.4602], ["N", 0.1667, 0.1667, 0.4602], ["N", 0.3333, 0.5, 0.4602], ["N", 0.5, 0.8333, 0.4602], ["N", 0.5, 0.3333, 0.4602], ["N", 0.6667, 0.6667, 0.4602], ["N", 0.8333, 1.0, 0.4602], ["N", 0.6667, 0.1667, 0.4602], ["N", 0.8333, 0.5, 0.4602], ["N", 0.0, 0.8333, 0.4602], ["N", 1.0, 0.3333, 0.4602], ["Ga", 0.1667, 0.6667, 0.4196], ["Ga", 0.3333, 1.0, 0.4196], ["Ga", 0.1667, 0.1667, 0.4196], ["Ga", 0.3333, 0.5, 0.4196], ["Ga", 0.5, 0.8333, 0.4196], ["Ga", 0.5, 0.3333, 0.4196], ["Ga", 0.6667, 0.6667, 0.4196], ["Ga", 0.8333, 1.0, 0.4196], ["Ga", 0.6667, 0.1667, 0.4196], ["Ga", 0.8333, 0.5, 0.4196], ["Ga", 0.0, 0.8333, 0.4196], ["Ga", 1.0, 0.3333, 0.4196], ["N", 0.0, 0.5, 0.4064], ["N", 0.1667, 0.8333, 0.4064], ["N", 0.0, 0.0, 0.4064], ["N", 0.1667, 0.3333, 0.4064], ["N", 0.3333, 0.6667, 0.4064], ["N", 0.3333, 0.1667, 0.4064], ["N", 0.5, 0.5, 0.4064], ["N", 0.6667, 0.8333, 0.4064], ["N", 0.5, 0.0, 0.4064], ["N", 0.6667, 0.3333, 0.4064], ["N", 0.8333, 0.6667, 0.4064], ["N", 0.8333, 0.1667, 0.4064], ["Ga", 0.0, 0.5, 0.3659], ["Ga", 0.1667, 0.8333, 0.3659], ["Ga", 0.0, 0.0, 0.3659], ["Ga", 0.1667, 0.3333, 0.3659], ["Ga", 0.3333, 0.6667, 0.3659], ["Ga", 0.3333, 0.1667, 0.3659], ["Ga", 0.5, 0.5, 0.3659], ["Ga", 0.6667, 0.8333, 0.3659], ["Ga", 0.5, 0.0, 0.3659], ["Ga", 0.6667, 0.3333, 0.3659], ["Ga", 0.8333, 0.6667, 0.3659], ["Ga", 0.8333, 0.1667, 0.3659], ["N", 0.1667, 0.6667, 0.3526], ["N", 0.3333, 1.0, 0.3526], ["N", 0.1667, 0.1667, 0.3526], ["N", 0.3333, 0.5, 0.3526], ["N", 0.5, 0.8333, 0.3526], ["N", 0.5, 0.3333, 0.3526], ["N", 0.6667, 0.6667, 0.3526], ["N", 0.8333, 1.0, 0.3526], ["N", 0.6667, 0.1667, 0.3526], ["N", 0.8333, 0.5, 0.3526], ["N", 0.0, 0.8333, 0.3526], ["N", 1.0, 0.3333, 0.3526], ["H", 0.3333, 1.0, 0.3315], ["H", 0.1667, 0.1667, 0.3315], ["H", 0.3333, 0.5, 0.3315], ["H", 0.5, 0.8333, 0.3315], ["H", 0.6667, 0.6667, 0.3315], ["H", 0.6667, 0.1667, 0.3315], ["H", 0.8333, 0.5, 0.3315], ["H", 0.0, 0.8333, 0.3315], ["H", 1.0, 0.3333, 0.3315], ["Ga", 0.9986, 0.5043, 0.0011], ["Ga", 0.1698, 0.837, 0.0013], ["Ga", 0.9967, 0.0035, 0.9977], ["Ga", 0.1654, 0.3344, 0.0021], ["Ga", 0.3288, 0.6643, 0.9974], ["Ga", 0.3319, 0.162, 0.9998], ["Ga", 0.4974, 0.4992, 0.0009], ["Ga", 0.6657, 0.8336, 0.9989], ["Ga", 0.5008, 0.0036, 0.9986], ["Ga", 0.6641, 0.3347, 0.0003], ["Ga", 0.8353, 0.6731, 0.0011], ["Ga", 0.8331, 0.1759, 0.0016], ["N", 0.1692, 0.6694, 0.0136], ["N", 0.3364, 0.0012, 0.0138], ["N", 0.166, 0.1652, 0.0125], ["N", 0.3329, 0.5029, 0.0131], ["N", 0.4973, 0.8329, 0.0109], ["N", 0.496, 0.3313, 0.0136], ["N", 0.6648, 0.6676, 0.0129], ["N", 0.8311, 0.0043, 0.0124], ["N", 0.6628, 0.1682, 0.0141], ["N", 0.8289, 0.5018, 0.0135], ["N", 0.0034, 0.8417, 0.0136], ["N", 0.0009, 0.3391, 0.0143], ["Ga", 0.1679, 0.6672, 0.0537], ["Ga", 0.3344, 0.0004, 0.0538], ["Ga", 0.1664, 0.1653, 0.0533], ["Ga", 0.3335, 0.5013, 0.0536], ["Ga", 0.4992, 0.8332, 0.0525], ["Ga", 0.4994, 0.3326, 0.0537], ["Ga", 0.6665, 0.6669, 0.0536], ["Ga", 0.8334, 0.0004, 0.0532], ["Ga", 0.6654, 0.1665, 0.054], ["Ga", 0.8324, 0.5, 0.0538], ["Ga", 0.001, 0.8353, 0.0537], ["Ga", 1.0, 0.3343, 0.0543], ["N", 0.0, 0.5, 0.067], ["N", 0.1667, 0.8333, 0.067], ["N", 0.0, 0.0, 0.067], ["N", 0.1667, 0.3333, 0.067], ["N", 0.3333, 0.6667, 0.067], ["N", 0.3333, 0.1667, 0.067], ["N", 0.5, 0.5, 0.067], ["N", 0.6667, 0.8333, 0.067], ["N", 0.5, 0.0, 0.067], ["N", 0.6667, 0.3333, 0.067], ["N", 0.8333, 0.6667, 0.067], ["N", 0.8333, 0.1667, 0.067], ["Ga", 0.0, 0.5, 0.1076], ["Ga", 0.1667, 0.8333, 0.1076], ["Ga", 0.0, 0.0, 0.1076], ["Ga", 0.1667, 0.3333, 0.1076], ["Ga", 0.3333, 0.6667, 0.1076], ["Ga", 0.3333, 0.1667, 0.1076], ["Ga", 0.5, 0.5, 0.1076], ["Ga", 0.6667, 0.8333, 0.1076], ["Ga", 0.5, 0.0, 0.1076], ["Ga", 0.6667, 0.3333, 0.1076], ["Ga", 0.8333, 0.6667, 0.1076], ["Ga", 0.8333, 0.1667, 0.1076], ["N", 0.1667, 0.6667, 0.1208], ["N", 0.3333, 1.0, 0.1208], ["N", 0.1667, 0.1667, 0.1208], ["N", 0.3333, 0.5, 0.1208], ["N", 0.5, 0.8333, 0.1208], ["N", 0.5, 0.3333, 0.1208], ["N", 0.6667, 0.6667, 0.1208], ["N", 0.8333, 1.0, 0.1208], ["N", 0.6667, 0.1667, 0.1208], ["N", 0.8333, 0.5, 0.1208], ["N", 0.0, 0.8333, 0.1208], ["N", 1.0, 0.3333, 0.1208], ["Ga", 0.1667, 0.6667, 0.1613], ["Ga", 0.3333, 1.0, 0.1613], ["Ga", 0.1667, 0.1667, 0.1613], ["Ga", 0.3333, 0.5, 0.1613], ["Ga", 0.5, 0.8333, 0.1613], ["Ga", 0.5, 0.3333, 0.1613], ["Ga", 0.6667, 0.6667, 0.1613], ["Ga", 0.8333, 1.0, 0.1613], ["Ga", 0.6667, 0.1667, 0.1613], ["Ga", 0.8333, 0.5, 0.1613], ["Ga", 0.0, 0.8333, 0.1613], ["Ga", 1.0, 0.3333, 0.1613], ["N", 0.0, 0.5, 0.1746], ["N", 0.1667, 0.8333, 0.1746], ["N", 0.0, 0.0, 0.1746], ["N", 0.1667, 0.3333, 0.1746], ["N", 0.3333, 0.6667, 0.1746], ["N", 0.3333, 0.1667, 0.1746], ["N", 0.5, 0.5, 0.1746], ["N", 0.6667, 0.8333, 0.1746], ["N", 0.5, 0.0, 0.1746], ["N", 0.6667, 0.3333, 0.1746], ["N", 0.8333, 0.6667, 0.1746], ["N", 0.8333, 0.1667, 0.1746], ["Ga", 0.0, 0.5, 0.2151], ["Ga", 0.1667, 0.8333, 0.2151], ["Ga", 0.0, 0.0, 0.2151], ["Ga", 0.1667, 0.3333, 0.2151], ["Ga", 0.3333, 0.6667, 0.2151], ["Ga", 0.3333, 0.1667, 0.2151], ["Ga", 0.5, 0.5, 0.2151], ["Ga", 0.6667, 0.8333, 0.2151], ["Ga", 0.5, 0.0, 0.2151], ["Ga", 0.6667, 0.3333, 0.2151], ["Ga", 0.8333, 0.6667, 0.2151], ["Ga", 0.8333, 0.1667, 0.2151], ["N", 0.1667, 0.6667, 0.2284], ["N", 0.3333, 1.0, 0.2284], ["N", 0.1667, 0.1667, 0.2284], ["N", 0.3333, 0.5, 0.2284], ["N", 0.5, 0.8333, 0.2284], ["N", 0.5, 0.3333, 0.2284], ["N", 0.6667, 0.6667, 0.2284], ["N", 0.8333, 1.0, 0.2284], ["N", 0.6667, 0.1667, 0.2284], ["N", 0.8333, 0.5, 0.2284], ["N", 0.0, 0.8333, 0.2284], ["N", 1.0, 0.3333, 0.2284], ["H", 0.3333, 1.0, 0.2495], ["H", 0.1667, 0.1667, 0.2495], ["H", 0.3333, 0.5, 0.2495], ["H", 0.5, 0.8333, 0.2495], ["H", 0.6667, 0.6667, 0.2495], ["H", 0.6667, 0.1667, 0.2495], ["H", 0.8333, 0.5, 0.2495], ["H", 0.0, 0.8333, 0.2495], ["H", 1.0, 0.3333, 0.2495], ["Ta", 0.6576, 0.4565, 0.6436], ["O", 0.0535, 0.6929, 0.7728], ["O", 0.512, 0.0325, 0.96], ["O", 0.5064, 0.1659, 0.9184], ["Ta", 0.5027, 0.818, 0.6372], ["O", 0.1141, 0.024, 0.8083], ["O", 0.2186, 0.8977, 0.8399], ["O", 0.8186, 0.2309, 0.966], ["O", 0.009, 0.4435, 0.8658], ["O", 0.2672, 0.6763, 0.8694], ["O", 0.7222, 0.0452, 0.9265], ["Ca", 0.242, 0.8313, 0.6947], ["O", 0.7827, 0.9308, 0.844], ["O", 0.1074, 0.858, 0.9181], ["Ta", 0.873, 0.2666, 0.7862], ["O", 0.5597, 0.6254, 0.8552], ["Ca", 0.805, 0.8023, 0.6479], ["O", 0.9886, 0.1366, 0.727], ["Ta", 0.0391, 0.6721, 0.6403], ["O", 0.9814, 0.1277, 0.9105], ["O", 0.1456, 0.8261, 0.6177], ["O", 0.7535, 0.1301, 0.6943], ["O", 0.0849, 0.6003, 0.9146], ["Ca", 0.8016, 0.714, 0.8514], ["O", 0.6367, 0.8654, 0.7277], ["Ta", 0.6792, 0.18, 0.9396], ["O", 0.5585, 0.3057, 0.6648], ["O", 0.1298, 0.0985, 0.671], ["O", 0.8523, 0.5927, 0.9173], ["O", 0.3478, 0.8404, 0.921], ["Ta", 0.1377, 0.8779, 0.8747], ["O", 0.5067, 0.9315, 0.6708], ["Ta", 0.1087, 0.1819, 0.8131], ["O", 0.1949, 0.0216, 0.7189], ["O", 0.3424, 0.1415, 0.9608], ["Ta", 0.6624, 0.9269, 0.6931], ["O", 0.9757, 0.0253, 0.9595], ["O", 0.1769, 0.6733, 0.6611], ["O", 0.7991, 0.5682, 0.7355], ["Ta", 0.1554, 0.1376, 0.634], ["O", 0.6597, 0.838, 0.6171], ["O", 0.9899, 0.6834, 0.8708], ["O", 0.4034, 0.953, 0.727], ["Ta", 0.4518, 0.4563, 0.8319], ["O", 0.2985, 0.0261, 0.8928], ["O", 0.8219, 0.4092, 0.7795], ["Ta", 0.9128, 0.5035, 0.8908], ["O", 0.6357, 0.3239, 0.9615], ["O", 0.2549, 0.9497, 0.7783], ["O", 0.0207, 0.5249, 0.6163], ["Ta", 0.8641, 0.5841, 0.6954], ["O", 0.9987, 0.5536, 0.9654], ["Ca", 0.6287, 0.4265, 0.767], ["O", 0.1841, 0.4344, 0.9119], ["O", 0.5711, 0.9057, 0.8794], ["Ta", 0.141, 0.2707, 0.9289], ["O", 0.6859, 0.3418, 0.6174], ["Ta", 0.015, 0.0087, 0.7077], ["O", 0.7466, 0.4473, 0.8656], ["Ta", 0.9571, 0.5473, 0.7496], ["O", 0.5867, 0.5112, 0.8065], ["O", 0.4643, 0.3262, 0.8561], ["O", 0.8312, 0.183, 0.6231], ["O", 0.8118, 0.1416, 0.8702], ["Ta", 0.314, 0.9806, 0.9317], ["O", 0.9303, 0.7621, 0.813], ["Ta", 0.649, 0.0288, 0.8466], ["O", 0.8414, 0.6489, 0.6211], ["O", 0.9689, 0.1461, 0.7866], ["O", 0.7655, 0.3167, 0.9079], ["O", 0.5113, 0.8515, 0.8305], ["Ta", 0.5841, 0.2941, 0.88], ["O", 0.7155, 0.5926, 0.6764], ["Ta", 0.9071, 0.0413, 0.872], ["O", 0.3564, 0.6708, 0.6188], ["O", 0.6831, 0.831, 0.9609], ["O", 0.1327, 0.6631, 0.8189], ["O", 0.4413, 0.6599, 0.9032], ["O", 0.8676, 0.4883, 0.6617], ["O", 0.791, 0.161, 0.7543], ["O", 0.5661, 0.4142, 0.9081], ["Ta", 0.1438, 0.5286, 0.8376], ["O", 0.0142, 0.4043, 0.7504], ["Ca", 0.0079, 0.362, 0.6457], ["O", 0.2966, 0.2579, 0.921], ["Ca", 0.8157, 0.9605, 0.7587], ["O", 0.9968, 0.99, 0.6181], ["O", 0.4649, 0.2282, 0.7522], ["Ta", 0.8149, 0.9462, 0.9353], ["O", 0.3255, 0.541, 0.8352], ["O", 0.9892, 0.759, 0.6734], ["O", 0.5077, 0.9748, 0.6182], ["O", 0.039, 0.3388, 0.6902], ["Ca", 0.6377, 0.1612, 0.649], ["Ta", 0.3346, 0.0468, 0.7454], ["O", 0.9166, 0.8667, 0.7312], ["O", 0.1863, 0.8488, 0.963], ["Ta", 0.4792, 0.3282, 0.941], ["Ta", 0.9097, 0.2723, 0.7169], ["O", 0.7421, 0.1485, 0.8129], ["O", 0.0483, 0.3758, 0.8116], ["O", 0.4808, 0.4637, 0.9632], ["O", 0.0477, 0.6529, 0.7163], ["O", 0.5379, 0.4922, 0.6212], ["O", 0.5703, 0.1405, 0.8589], ["O", 0.1437, 0.3192, 0.9648], ["O", 0.8752, 0.7233, 0.9645], ["O", 0.2971, 0.3219, 0.8089], ["O", 0.0645, 0.1838, 0.8506], ["O", 0.8418, 0.4001, 0.7125], ["Ta", 0.284, 0.6389, 0.9211], ["Ta", 0.9973, 0.6912, 0.9434], ["O", 0.3127, 0.1473, 0.6186], ["O", 0.8476, 0.9516, 0.6835], ["O", 0.1542, 0.2989, 0.6209], ["O", 0.5917, 0.767, 0.667], ["Ta", 0.4589, 0.7282, 0.8636], ["Ta", 0.1126, 0.8278, 0.8053], ["O", 0.3108, 0.6369, 0.9589], ["O", 0.8103, 0.8731, 0.9001], ["O", 0.0191, 0.9415, 0.8667]]}, "definitions": "The barrier for holes is the channel's valence edge less the insulator's, and that for electrons is the insulator's conduction edge less the channel's. By our own rule, the glass's valence edge passes over one filled level for every 20 anions, which in oxides usually puts it 0.2 to 0.7 eV under the highest, and with nitrogen can put it further. Its conduction edge passes over up to as many empty levels that are spread over fewer than ten atoms.", "run_times": ["r²SCAN and HSE06 on the channel's crystal (4 atoms): 11 s on 16 vCPUs (Intel Xeon).", "melt, quench and vibrations of the glass with PET-MAD, 6 runs (96 atoms): 1,748 to 2,634 s each on 4 vCPUs (AMD EPYC).", "r²SCAN relaxation of the glass in the DFT code, 6 runs (96 atoms): 156 to 643 s each on 16 vCPUs (AMD EPYC, Intel Xeon).", "levels of the glass in the DFT code, once with HSE06 and twice with dielectric-dependent PBE0, 6 runs (96 atoms): 288 to 598 s each on 16 vCPUs (Intel Xeon).", "melt and quench of the insulator on the channel with PET-MAD, 10 runs (289 atoms): 1,158 to 1,967 s each on 16 vCPUs (AMD EPYC, Intel Xeon).", "r²SCAN relaxation of the stack in the DFT code, 10 runs (379 atoms): 460 to 1,231 s each on 16 vCPUs (AMD EPYC, Intel Xeon)."]}